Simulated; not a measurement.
{"material": "amorphous Ta₈₁Nb₁₉ oxide", "family": "optical oxide films and glasses", "design": {"base": "Ta", "second": "Nb", "second_percent": 19, "third": null, "third_percent": 0, "fourth": null, "fourth_percent": 0}, "nominal_atomic_percent": {"Nb": 5.43, "O": 71.43, "Ta": 23.14}, "method": "The learned potential PET-MAD-S 1.6 cooled 6 melts of about 98 atoms (starting temperature 3900 to 4500 K) at 86 to 99 K/ps, with its pressure corrected to DFT's, to 45% of their starting temperature, and then to 300 K in a few ps. r²SCAN+rVV10 then relaxed each glass's atoms and volume at 0 K. Springs kept the hot anions from pairing. So fast a quench leaves more disorder than a real glass has, and the composition may really crystallise or unmix. VASP then calculated the cells in r²SCAN+rVV10 at one k-point, without spin. A cell counts as relaxed if no force is over 0.15 eV/Å. A learned potential proposes how the ions follow a strain or a field, and directions in which it slides are pinned. That can leave one cell's modulus a fifth too high. The moduli are Voigt's averages, an upper bound. Neighbours are counted within 1.32 times the cation's usual distance to its three nearest anions, and their means are over the cations. The mean bond length averages each kind of bond's median. The formation energy is from the elements' crystals and molecules, whose runs had their own cutoff and k-meshes, with no correction. The electrons' responses are plain r²SCAN's. The spectrum is of independent electrons on a finer mesh, with the empty bands raised by HSE06's shift. Tauc's line is fitted where α is 30,000 to 200,000 per cm, and no gap is given where it ends well below the cells' lowest transitions. The index is at 633 nm, from ε∞ in a finite field, with that spectrum's dispersion.", "check_against_measurements": {"summary": "Against measurements on dense films and bulk glasses of oxides and oxynitrides, this method's mean error, and its root-mean-square error in a change, were: density 1% low and 5% (45 cases); Young's modulus 18% low and 21% (29 cases); index 1% high and 3% (34 cases); dielectric constant κ 3% low and 37% (76 cases); Tauc gap 13% low and 23% (31 cases, and 1 with no value). Over amorphous materials of all sorts, they were 1% high and 2% for 50 bond lengths, and 1% high and 13% for 53 coordination numbers. No formation energy or thermal conductivity was compared.", "properties": {"density": {"bar": "met", "least_change_taken_as_resolved": "12%"}, "Young's modulus": {"bar": "missed, with an error in a change of 21% (23% among films), against a bar of 11% and 64% for predicting no change", "least_change_taken_as_resolved": "26%"}, "refractive index": {"bar": "missed, with an error in a change of 4.1% among films, against a bar of 3.5% and 19% for predicting no change", "least_change_taken_as_resolved": "7%"}, "dielectric constant κ": {"bar": "missed, with an error in a change of 37% (45% among films), against a bar of 15% and 90% for predicting no change", "least_change_taken_as_resolved": "57%"}, "Tauc gap": {"bar": "missed, with an error in a change of 23%, against a bar of 9% and 39% for predicting no change", "least_change_taken_as_resolved": "26%"}, "mean bond length": {"bar": "missed, with an error in a change of 2.7% among films, against a bar of 2% and 22% for predicting no change", "least_change_taken_as_resolved": "4%"}, "mean coordination number": {"bar": "missed, with an error in a change of 13% (15% among films), against a bar of 10% and 69% for predicting no change", "least_change_taken_as_resolved": "17%"}}}, "density_g_per_cm3": {"mean": 6.79, "standard_error": 0.098, "cells": 6}, "youngs_modulus_gpa": {"mean": 92.513, "standard_error": 6.227, "cells": 6}, "refractive_index": {"mean": 2.129, "standard_error": 0.018, "cells": 4}, "static_dielectric_constant": {"mean": 20.405, "standard_error": 0.661, "cells": 4}, "tauc_gap_ev": {"mean": 4.473, "standard_error": 0.026, "cells": 4}, "mean_coordination": {"mean": 5.631, "standard_error": 0.054, "cells": 6}, "mean_bond_length_angstrom": {"mean": 1.958, "standard_error": 0.003, "cells": 6}, "formation_energy_ev_per_atom": {"mean": -2.988, "standard_error": 0.005, "cells": 6}, "reuss_lower_bound_on_youngs_modulus_gpa": 85.168, "neighbours": {"Nb": {"O": {"number": 5.844, "median_distance_angstrom": 1.98}}, "O": {"Nb": {"number": 0.445, "median_distance_angstrom": 1.98}, "Ta": {"number": 1.807, "median_distance_angstrom": 1.952}}, "Ta": {"O": {"number": 5.581, "median_distance_angstrom": 1.952}}}, "spectrum": {"note": "Near and below the gap it includes the defect states that so fast a quench leaves.", "photon_energy_ev": [3.5, 4.0, 4.5, 5.0, 5.5, 6.0, 6.5, 7.0, 7.5], "epsilon_2": [0.0, 0.0, 0.036, 0.953, 3.1, 5.072, 5.821, 5.673, 5.162]}, "notes_on_the_results": {"remarks": ["HSE06's highest filled and lowest empty levels at Γ, which may be a defect's, lie 4.56, 4.57, 4.38, 4.60 eV apart in the cells. It puts the six levels on each side of the gap 1.06 eV further apart, on average, than r²SCAN does.", "Tauc's line is fitted to the cells' mean r²SCAN spectrum of independent electrons, raised by that much, where α is 30,000 to 200,000 cm⁻¹. α first reaches 10,000 cm⁻¹ at 4.65 eV and 100,000 cm⁻¹ at 5.05 eV.", "The cells' own indices are 2.117, 2.148, 2.085, 2.167, and those cells' mean density is 6.894 g/cm³."]}, "run_times": ["melt and quench on the learned potential PET-MAD-S 1.6 (with VASP's single points, to correct its pressure), 6 runs (98 atoms): 6,843 to 9,165 s each on 4 vCPUs (AMD EPYC).", "r²SCAN+rVV10 relaxation in VASP, 6 runs (98 atoms): 529 to 1,696 s each on 16 vCPUs (AMD EPYC, Intel Xeon).", "r²SCAN response to a field in VASP, 4 runs (98 atoms): 1,409 to 3,408 s each on 16 vCPUs (AMD EPYC, Intel Xeon).", "r²SCAN+rVV10 force constants in VASP, 4 runs (98 atoms): 798 to 2,460 s each on 16 vCPUs (AMD EPYC, Intel Xeon).", "r²SCAN+rVV10 elastic constants in VASP, 6 runs (98 atoms): 886 to 1,674 s each on 16 vCPUs (AMD EPYC, Intel Xeon).", "HSE06 levels in VASP, 4 runs (98 atoms): 266 to 953 s each on 16 vCPUs (AMD EPYC, Intel Xeon).", "r²SCAN optical spectrum in VASP, 4 runs (98 atoms): 605 to 1,630 s each on 16 vCPUs (AMD EPYC, Intel Xeon).", "r²SCAN response to a field in VASP (again, by damped steps, as the Born charges had missed their sum rule) (98 atoms): 4,775 s on 16 vCPUs (AMD EPYC)."]}